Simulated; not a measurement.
{"formula": "BiGe4Te5", "space_group": "Immm", "property": "orbital make-up of the electronic states", "method": {"name": "r²SCAN+rVV10, with Löwdin's projections of the states", "program": "our DFT code", "known_error": "In our tests on 61 crystals, our DFT code and VASP agreed within 0.05 eV on a centre and 1 point on a share nine times in ten, but another choice of orbitals often changes a share by 10 to 60% of itself, and typically moves a centre by 0.1 eV, or by 0.3 for an early metal's d and 0.7 for a metal's p."}, "notes": ["Our DFT code projects the states on free atoms' orbitals, made orthogonal by Löwdin's method, and our own script averages over energy, so counts and shares are approximate.", "A shell's centre is the mean energy of the middle 80% of its filled states, over all its element's atoms, and its marks are the means around their 10% and 90% points. Its count includes its share of the bonds, so a formally empty shell has one too.", "Energies are from the Fermi level, and states are counted down to −17 eV. A shell may have gaps between its marks, so its centre is a mean and needn't be a level. Weight in a distant band can pull a mark far out, and the centre too.", "Densities of states are of both spins, and are converged to about 5%, except beside narrow peaks and in dips. Those at the Fermi level are averaged over about 0.1 eV, so beside a steep edge they take in its tail.", "The rest of the states lies in shells that aren't named, such as most elements' outer s, or in no orbital, as between the atoms.", "These states are calculated without spin–orbit coupling, which would split Bi 6p and Te 5p."], "structure": {"cell": {"a": 4.155, "b": 6.024, "c": 22.008}, "sites": [["Bi", "2a", 0, 0, 0], ["Ge", "4i", 0, 0, 0.2031], ["Ge", "4i", 0, 0, 0.3963], ["Te", "2d", 0.5, 0, 0.5], ["Te", "4j", 0.5, 0, 0.1104], ["Te", "4j", 0.5, 0, 0.3028]], "relaxed_in": "r²SCAN+rVV10", "starting_structure": "a calculated one from the Alexandria database"}, "values": {"filled_shells": {"Bi 6s": {"electrons_per_atom": 1.9, "centre_eV": -11.48, "lower_mark_eV": -13.8, "upper_mark_eV": -5.7}, "Bi 6p": {"electrons_per_atom": 2.8, "centre_eV": -3.88, "lower_mark_eV": null, "upper_mark_eV": -0.6}, "Ge 4s": {"electrons_per_atom": 1.9, "centre_eV": -7.95, "lower_mark_eV": -11.4, "upper_mark_eV": -2.0}, "Ge 4p": {"electrons_per_atom": 2.2, "centre_eV": null, "lower_mark_eV": null, "upper_mark_eV": -1.4}, "Te 5s": {"electrons_per_atom": 1.8, "centre_eV": -11.89, "lower_mark_eV": -13.4, "upper_mark_eV": -7.1}, "Te 5p": {"electrons_per_atom": 4.1, "centre_eV": -3.53, "lower_mark_eV": -7.5, "upper_mark_eV": -1.5}}, "states_at_the_fermi_level_per_eV_per_atom": 0.37, "mean_states_per_eV_per_atom_in_ranges_from_the_fermi_level": {"−1.5 to 0 eV": 0.28, "−0.3 to 0 eV": 0.26, "0 to 0.3 eV": 0.44, "0 to 1.5 eV": 0.55}, "shares_at_the_fermi_level_percent": {"Ge 4p": 46, "Bi 6p": 33, "Te 5p": 10, "Te 5s": 6, "Ge 4s": 1, "the rest": 3}, "states_at_the_fermi_level_per_eV_per_atom_of_its_element": {"Bi 6s": 0.005, "Bi 6p": 1.21, "Ge 4s": 0.013, "Ge 4p": 0.43, "Te 5s": 0.04, "Te 5p": 0.075}}, "ground_state": {"method": "r²SCAN+rVV10", "program": "our DFT code", "energy_above_hull_meV_per_atom": 121, "magnetic_order": "none"}, "notes_on_the_results": {"notes": ["Part of Ge 4p lies far down, among the s bands, which pull its lower mark down to −10.9 eV, and can pull its centre too, which comes out at −4.26 eV, so neither is given as a value.", "Part of Bi 6p lies far down, among the s bands, which pull its lower mark down to −9.5 eV, so that isn't given as a value.", "Within 1.5 eV of the Fermi level the density of states, per eV and atom and averaged over about 0.1 eV, is highest (0.69) at +0.55 eV. Within 1.5 eV of the Fermi level it is lowest (0.025) at −0.60 eV.", "The remaining notes are on the crystal's structure and ground state.", "Spin–orbit coupling takes the ground state's density of states at the Fermi level from 0.37 to 0.21 per eV per atom."]}, "run_times": {"this_property": ["Our DFT code, r²SCAN+rVV10 single point with density of states (10 atoms, 9×9×9 k-mesh, 16×16×16 k-mesh for the density of states): 79 s on 16 vCPUs (AMD EPYC)."]}}